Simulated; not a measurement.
{"formula": "CaZnGe", "space_group": "P-6m2", "property": "orbital make-up of the electronic states", "method": {"name": "r²SCAN, with Löwdin's projections of the states", "program": "our DFT code", "known_error": "In our tests on 61 crystals, our DFT code and VASP agreed within 0.05 eV on a centre and 1 point on a share nine times in ten, but another choice of orbitals often changes a share by 10 to 60% of itself, and typically moves a centre by 0.1 eV, or by 0.3 for an early metal's d and 0.7 for a metal's p."}, "notes": ["Our DFT code projects the states on free atoms' orbitals, made orthogonal by Löwdin's method, and our own script averages over energy, so counts and shares are approximate.", "A shell's centre is the mean energy of the middle 80% of its filled states, over all its element's atoms, and its marks are the means around their 10% and 90% points. Its count includes its share of the bonds, so a formally empty shell has one too.", "In our tests against measurement (in arXiv:1505.05245 and arXiv:2007.11150), r²SCAN put the d states of Zn and Cd 1.6 to 3.2 eV too high.", "Energies are from the Fermi level, and states are counted down to −17 eV. A shell may have gaps between its marks, so its centre is a mean and needn't be a level. Weight in a distant band can pull a mark far out, and the centre too.", "Densities of states are of both spins, and are converged to about 5%, except beside narrow peaks and in dips. Those at the Fermi level are averaged over about 0.1 eV, so beside a steep edge they take in its tail.", "The rest of the states lies in shells that aren't named, such as most elements' outer s, or in no orbital, as between the atoms. Most metals' empty p shells aren't projected on, so their neighbours' counts and shares take in part of that weight.", "The empty d shell of Ca is projected on for the shares, and not for the counts.", "The d shell of Ca is wide enough to take in part of the neighbours' states, so its weight at the Fermi level can be too high."], "caution": "The crystal's structure or ground state is in some doubt; see the notes after the results.", "structure": {"cell": {"a": 4.229, "c": 12.68}, "sites": [["Ca", "1a", 0, 0, 0], ["Ca", "2g", 0, 0, 0.3347], ["Zn", "1d", "1/3", "2/3", 0.5], ["Zn", "2i", "2/3", "1/3", 0.1663], ["Ge", "1f", "2/3", "1/3", 0.5], ["Ge", "2h", "1/3", "2/3", 0.1718]], "relaxed_in": "r²SCAN", "starting_structure": "a calculated one from the Open Quantum Materials Database"}, "values": {"filled_shells": {"Zn 3d": {"electrons_per_atom": 10.0, "centre_eV": -7.65, "lower_mark_eV": -7.9, "upper_mark_eV": -7.3}, "Ge 4s": {"electrons_per_atom": 1.7, "centre_eV": -8.6, "lower_mark_eV": -9.9, "upper_mark_eV": -4.2}, "Ge 4p": {"electrons_per_atom": 4.3, "centre_eV": -2.26, "lower_mark_eV": -5.3, "upper_mark_eV": -0.7}}, "states_at_the_fermi_level_per_eV_per_atom": 0.27, "mean_states_per_eV_per_atom_in_ranges_from_the_fermi_level": {"−1.5 to 0 eV": 0.42, "−0.3 to 0 eV": 0.14, "0 to 0.3 eV": 0.31, "0 to 1.5 eV": 0.31}, "shares_at_the_fermi_level_percent": {"Ca 3d": 44, "Ge 4p": 22, "Zn 3d": 1, "the rest": 33}, "states_at_the_fermi_level_per_eV_per_atom_of_its_element": {"Ca 3d": 0.36, "Zn 3d": 0.008, "Ge 4s": 0.004, "Ge 4p": 0.18}}, "ground_state": {"method": "r²SCAN", "program": "our DFT code", "energy_above_hull_meV_per_atom": 19, "magnetic_order": "none"}, "notes_on_the_results": {"notes": ["Within 1.5 eV of the Fermi level the density of states, per eV and atom and averaged over about 0.1 eV, is highest (0.73) at −0.70 eV. It stays above half of that from −2.88 to −0.53 eV, which reaches beyond those 1.5 eV. Within 1.5 eV of the Fermi level it is lowest (0.098) at −0.20 eV.", "The remaining notes are on the crystal's structure and ground state.", "The crystal lies 19 meV per atom above another structure of this formula, one from the Materials Project in space group P6_3/mmc."]}, "run_times": {"this_property": ["Our DFT code, r²SCAN single point with density of states, 2 runs (9 atoms, 300 k-points, 1,944-point k-mesh for the density of states): 20 to 23 s each on 16 vCPUs (AMD EPYC).", "Of these, the runs added for the analysis of the shells (methods run: r²SCAN) used 5.3 vCPU-minutes.", "Of these, the runs added for the analysis of the Fermi level (methods run: r²SCAN) used 6.1 vCPU-minutes.", "A calculation may also rest on runs that weren't added for it."]}}